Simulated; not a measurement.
{"formula": "HfMo2", "space_group": "Fd-3m", "property": "Bader charges", "method": {"name": "r²SCAN, with Bader's analysis of the density", "program": "our DFT code", "known_error": "In our tests on over 100 crystals, our DFT code's and VASP's mean charges of an element differed by 0.01 e in the median, and by about 0.3 e at most, in perchlorates, where our DFT code's match a calculation with all the electrons."}, "notes": ["A Bader charge is not an oxidation state: in a salt it's usually smaller, and in an alloy it also counts how the atoms share the space.", "Our own script averages the atoms' charges, and gives any maximum of the density on a bond between two like atoms of a non-metal or metalloid to those atoms.", "Electrons between the atoms, as in an electride, count as an atom's unless the density has a maximum there.", "The values leave out spin–orbit coupling."], "structure": {"origin_choice": 2, "cell": {"a": 7.551}, "sites": [["Hf", "8a", 0.125, 0.125, 0.125], ["Mo", "16d", 0.5, 0.5, 0.5]], "relaxed_in": "r²SCAN", "starting_structure": "a measured one from the Crystallography Open Database"}, "values": {"mean_charges_e": {"Hf": 1.41, "Mo": -0.7}, "mean_basin_volumes_Å3": {"Hf": 15.0, "Mo": 19.4}}, "ground_state": {"method": "r²SCAN", "program": "our DFT code", "energy_above_hull_meV_per_atom": 0, "magnetic_order": "none"}, "run_times": {"this_property": ["Our DFT code, r²SCAN single point with Bader charges (6 atoms, 9×9×9 k-mesh): 6 s on 4 vCPUs (AMD EPYC)."]}}